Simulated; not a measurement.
{"formula": "KFe2Se3", "space_group": "Cmcm", "property": "Bader charges", "method": {"name": "r²SCAN, with Bader's analysis of the density", "program": "our DFT code", "known_error": "In our tests on over 100 crystals, our DFT code's and VASP's mean charges of an element differed by 0.01 e in the median, and by about 0.3 e at most, in perchlorates, where our DFT code's match a calculation with all the electrons."}, "notes": ["Sites are numbered by element in the order of the structure's list, and are given only where an element's atoms differ by 0.05 e or more.", "A Bader charge is not an oxidation state: in a salt it's usually smaller, and in an alloy it also counts how the atoms share the space.", "Our own script averages the atoms' charges, and gives any maximum of the density on a bond between two like atoms of a non-metal or metalloid to those atoms.", "The remaining notes are on the crystal's structure and ground state.", "r²SCAN can choose the wrong magnetic order, or give one to a crystal that really has none."], "caution": "The crystal's structure or ground state is in some doubt; see the notes after the results.", "structure": {"cell": {"a": 9.346, "b": 11.753, "c": 5.694}, "sites": [["K", "4c", 0, 0.1664, 0.25], ["Fe", "8e", 0.355, 0, 0], ["Se", "4c", 0, 0.6227, 0.25], ["Se", "8g", 0.2185, 0.8849, 0.25]], "relaxed_in": "r²SCAN", "starting_structure": "a calculated one from the Materials Project"}, "values": {"mean_charges_e": {"K": 0.86, "Fe": 0.86, "Se": -0.86}, "charges_of_unlike_sites_e": {"Se1": -0.8, "Se2": -0.89}, "mean_basin_volumes_Å3": {"K": 23.5, "Fe": 12.8, "Se": 35.7}}, "ground_state": {"method": "r²SCAN", "program": "our DFT code", "energy_above_hull_meV_per_atom": 0, "magnetic_order": "antiferromagnetic"}, "notes_on_the_results": {"notes": ["The remaining notes are on the crystal's structure and ground state.", "Without a U, the gap in r²SCAN of a compound with moments on an open d shell can be several times too narrow."]}, "run_times": {"this_property": ["Our DFT code, r²SCAN single point with Bader charges (24 atoms, 60 k-points, spin-polarised): 64 s on 16 vCPUs (AMD EPYC)."]}}